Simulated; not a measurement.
{"formula": "PtAg", "space_group": "R-3m", "property": "surface energy and work function", "of": {"face": "(0 1 -1 2)", "termination": "PtAg, with PtAg at 2.29 Å beneath it as cut"}, "method": {"name": "r²SCAN on a slab", "program": "dft", "known_error": "In our r²SCAN tests, work functions were 0.2 eV too low on average and up to 0.7 (37 faces of 16 crystals), and five elements' mean surface energies within 21% of measurement; compounds' are untested."}, "notes": ["The surface stress is rough: in our test on one face of a metal, it went from 0.8 to 1.9 N/m with the mesh and the thickness.", "The cut breaks 14.3 Ag–Ag (2.79 Å), 14.3 Pt–Ag (2.87 Å) and 14.3 Pt–Pt (2.79 Å) bonds per nm², for the two new faces together.", "The slab is bare and stoichiometric. A learned potential (PET-OMat) chose its cut and starting positions, from which r²SCAN relaxed it. A reconstruction may have been missed, and no other thickness was tried.", "The values leave out spin–orbit coupling."], "values": {"surface_energy_J_per_m2": 1.3, "work_function_eV": 4.93, "tensile_surface_stress_averaged_over_directions_N_per_m": 3.1, "outer_atoms_move_out_from_slab_middle_A": {"Ag": 0.24, "Pt": -0.13}}, "structure": {"cell": {"a": 2.791, "c": 14.241}, "sites": [["Pt", "3a", 0, 0, 0], ["Ag", "3b", 0, 0, 0.5]], "relaxed_in": "r²SCAN", "starting_structure": "a calculated one from the Materials Project", "slab": {"atoms": 14, "thickness_A": 16.0, "surface_cell": {"a": 2.79, "b": 5.01, "gamma": 90.0}}}, "ground_state": {"method": "r²SCAN", "program": "dft", "energy_above_hull_meV_per_atom": 0, "magnetic_order": "none"}, "run_times": {"this_property": ["The learned potential PET-OMat, first guess at the structure, which DFT may not use (2 atoms): 8 s on 4 vCPUs (AMD EPYC).", "The learned potential PET-OMat, screening and relaxations of candidate slabs, 3 runs (at most 112 atoms): from 18 s (1 face) to 70 s (12 faces) on 16 vCPUs, summing to 2.1 min.", "r²SCAN relaxation in a fixed cell, 3 runs (cell with vacuum, 4 steps): from 30 s (14 atoms, 104 k-points) to 70 s (28 atoms, 52 k-points) on 16 vCPUs (Intel Xeon), summing to 2.6 min.", "r²SCAN relaxation in a fixed cell (6 atoms, 169 k-points, cell with vacuum, 3 steps): 16 s on 4 vCPUs (Intel Xeon).", "r²SCAN single point, 3 runs (cell with vacuum): from 40 s (14 atoms, 220 k-points) to 1.8 min (28 atoms, 120 k-points) on 16 vCPUs (Intel Xeon), summing to 4.1 min.", "r²SCAN single point, 5 runs: from 24 s (6 atoms, 400 k-points, cell with vacuum) to 2.1 min (4 atoms, 3,360 k-points) on 4 vCPUs (Intel Xeon), summing to 5.5 min.", "Together these used 2.7 vCPU-hours.", "These runs were for 4 cuts of its faces together."]}}